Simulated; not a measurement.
{"formula": "Mg5TiIr6", "space_group": "Immm", "property": "Bader charges", "method": {"name": "r²SCAN, with Bader's analysis of the density", "program": "our DFT code", "known_error": "In our tests on over 100 crystals, our DFT code's and VASP's mean charges of an element differed by 0.01 e in the median, and by about 0.3 e at most, in perchlorates, where our DFT code's match a calculation with all the electrons."}, "notes": ["Sites are numbered by element in the order of the structure's list, and are given only where an element's atoms differ by 0.05 e or more.", "A Bader charge is not an oxidation state: in a salt it's usually smaller, and in an alloy it also counts how the atoms share the space.", "Our own script averages the atoms' charges, and gives any maximum of the density on a bond between two like atoms of a non-metal or metalloid to those atoms.", "Electrons between the atoms, as in an electride, count as an atom's unless the density has a maximum there.", "The values leave out spin–orbit coupling."], "structure": {"cell": {"a": 4.359, "b": 6.19, "c": 13.064}, "sites": [["Mg", "2a", 0, 0, 0], ["Mg", "4i", 0, 0, 0.3302], ["Mg", "4j", 0.5, 0, 0.1664], ["Ti", "2d", 0.5, 0, 0.5], ["Ir", "4h", 0, 0.243, 0.5], ["Ir", "8l", 0, 0.254, 0.1635]], "relaxed_in": "r²SCAN", "starting_structure": "a calculated one from the Alexandria database"}, "values": {"mean_charges_e": {"Mg": 1.62, "Ti": 1.62, "Ir": -1.62}, "charges_of_unlike_sites_e": {"Ir1": -1.54, "Ir2": -1.66}, "mean_basin_volumes_Å3": {"Mg": 4.8, "Ti": 8.5, "Ir": 24.0}}, "ground_state": {"method": "r²SCAN", "program": "our DFT code", "energy_above_hull_meV_per_atom": 40, "magnetic_order": "none"}, "run_times": {"this_property": ["Our DFT code, r²SCAN single point with Bader charges (12 atoms, 480 k-points): 25 s on 4 vCPUs (AMD EPYC)."]}}